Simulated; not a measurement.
{"formula": "RbSr2Ta3O10", "space_group": "P4/mmm", "property": "relaxed structure and formation energy", "method": {"name": "r²SCAN", "program": "dft", "known_error": "On oxides and halides in our tests, it missed measured formation enthalpies by 0.07 eV per atom and volumes by 1% on average. Its competing phases and elements may have used any of our builds. Put on one zero, their energies agreed within 0.13 meV per atom in nine of ten, but about one magnetic run in fifty ended in another state."}, "notes": ["A learned potential took the relaxation's first steps, and DFT finished it. No distortion of lower symmetry was looked for, except any that an order of spins or orbitals brings, so the crystal may be unstable against one.", "The values with spin–orbit coupling rest on a further run, with no atom moved. All the others leave it out.", "The hull is built from a list of measured and predicted phases of these elements, in the same method. Most of those were relaxed by a learned potential and then loosely by DFT, which in a few left the potential's cell as it was.", "In our tests the cohesive energies of 22 transition metals missed by 0.4 eV per atom on average, and a compound carries its elements' errors in proportion.", "A label such as Ta1 counts that element's sites, in the structure's order.", "The formation energy is relative to bcc Rb, fcc Sr (ferromagnetic in r²SCAN, unlike the real metal; the moments lower that metal by about 8 meV per Sr atom), bcc Ta and O₂ molecules.", "Our list of phases has no other structure of this formula, so none was compared.", "The gap in r²SCAN is typically 20 to 30% too narrow, by our tests."], "structure": {"cell": {"a": 3.925, "c": 15.313}, "sites": [["Rb", "1a", 0, 0, 0], ["Sr", "2g", 0, 0, 0.3539], ["Ta", "1d", 0.5, 0.5, 0.5], ["Ta", "2h", 0.5, 0.5, 0.2145], ["O", "2e", 0, 0.5, 0.5], ["O", "2h", 0.5, 0.5, 0.0989], ["O", "2h", 0.5, 0.5, 0.3722], ["O", "4i", 0, 0.5, 0.2415]], "relaxed_in": "r²SCAN", "before_relaxation": {"source": "a calculated one, made by putting other elements into a structure from the Materials Project or the Crystallography Open Database and relaxing it with the learned potential PET-OMat", "space_group": "P4/mmm", "cell": {"a": 3.957, "c": 15.545}, "sites": [["Rb", "1a", 0, 0, 0], ["Sr", "2g", 0, 0, 0.3539], ["Ta", "1d", 0.5, 0.5, 0.5], ["Ta", "2h", 0.5, 0.5, 0.2155], ["O", "2e", 0, 0.5, 0.5], ["O", "2h", 0.5, 0.5, 0.1004], ["O", "2h", 0.5, 0.5, 0.3727], ["O", "4i", 0, 0.5, 0.242]]}}, "values": {"formation_energy_eV_per_atom": -3.183, "energy_above_hull_meV_per_atom": 7, "cohesive_energy_eV_per_atom": 6.72, "band_gap_eV": 2.59, "gap_is_direct": false, "least_direct_gap_eV": 2.92, "density_g_per_cm3": 6.78, "volume_Å3_per_atom": 14.74, "magnetic_order": "none", "formation_energy_with_spin_orbit_eV_per_atom": -3.18, "band_gap_with_spin_orbit_eV": 2.57, "least_direct_gap_with_spin_orbit_eV": 2.86, "dimensions_of_bonding": 3, "is_polar": false, "nearest_neighbours_Å": {"Ta–O": 1.77, "Sr–O": 2.61, "Rb–O": 3.16}, "neighbours": {"Rb": "8 O at 3.16 Å [distorted RbO₈ cube]", "Sr": "12 O (4 at 2.61, 4 at 2.79 and 4 at 2.98 Å) [SrO₁₂ cuboctahedron]", "Ta1": "6 O at 1.96 Å [TaO₆ octahedron]", "Ta2": "6 O (1 at 1.77, 4 at 2.01 and 1 at 2.41 Å) [TaO₆ octahedron, uneven bonds, angles 78 to 102°]", "O1": "2 Ta at 1.96 Å (180° apart) and 4 Sr at 2.98 Å", "O2": "1 Ta at 1.77 Å and 4 Rb at 3.16 Å", "O3": "2 Ta at 1.96 and 2.41 Å (180° apart) and 4 Sr at 2.79 Å", "O4": "2 Ta at 2.01 Å (156° apart) and 2 Sr at 2.61 Å"}, "shortest_distances_of_other_pairs_Å": {"Sr–Ta": 3.5, "Rb–Rb": 3.92, "Sr–Sr": 3.92, "Ta–Ta": 3.92}, "lowest_mixture_of_other_formulas": [{"formula": "Rb2SrTa2O7", "space_group": "I4/mmm", "share_of_atoms": 0.375, "formation_energy_eV_per_atom": -2.983, "structure_is_from": "OQMD"}, {"formula": "Sr2Ta2O7", "space_group": "Cmcm", "share_of_atoms": 0.344, "formation_energy_eV_per_atom": -3.331, "structure_is_from": "the Materials Project"}, {"formula": "SrTa2O6", "space_group": "Pnma", "share_of_atoms": 0.281, "formation_energy_eV_per_atom": -3.296, "structure_is_from": "the Materials Project"}], "energy_above_that_mixture_meV_per_atom": 7}, "notes_on_the_results": {"notes": ["Through its 12 O, Sr shares faces with 5 Sr and 8 Ta, and corners with 8 Sr. Through its 6 O, Ta1 shares faces with 8 Sr, and corners with 6 Ta (Ta–O–Ta 180°). Through its 6 O, Ta2 shares faces with 4 Sr, and corners with 5 Ta (Ta–O–Ta 156 to 180°). That count leaves out Rb.", "No moments survive from a start with parallel spins.", "The band gap is indirect, from A to Γ. The least direct gap lies at Γ."]}, "run_times": {"relaxation_and_ground_state": ["The learned potential PET-MAD, first guess at the structure, which DFT may not use (16 atoms): 10 s on 4 vCPUs (Intel Xeon).", "r²SCAN single point, 3 runs (16 atoms): from 5 s (32 k-points) to 19 s (196 k-points) on 4 vCPUs, summing to 39 s.", "r²SCAN relaxation (16 atoms, 36 k-points, 7 steps): 16 s on 4 vCPUs (Intel Xeon 6975P-C).", "r²SCAN single point with band energies, 2 runs (16 atoms, 36 k-points): 9 s (bands at 6 k-points) and 12 s (bands at 41 k-points) on 4 vCPUs.", "r²SCAN+SOC single point with band energies (16 atoms, 32 k-points, bands at 10 k-points): 15 s on 4 vCPUs (AMD EPYC).", "Together these used 6.7 vCPU-minutes."]}}